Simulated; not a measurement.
{"formula": "Sc4Pd2CuZn", "space_group": "R-3m", "property": "orbital make-up of the electronic states", "method": {"name": "r²SCAN, with Löwdin's projections of the states", "program": "our DFT code", "known_error": "In our tests on 61 crystals, our DFT code and VASP agreed within 0.05 eV on a centre and 1 point on a share nine times in ten, but another choice of orbitals often changes a share by 10 to 60% of itself, and typically moves a centre by 0.1 eV, or by 0.3 for an early metal's d and 0.7 for a metal's p."}, "notes": ["Our DFT code projects the states on free atoms' orbitals, made orthogonal by Löwdin's method, and our own script averages over energy, so counts and shares are approximate.", "A shell's centre is the mean energy of the middle 80% of its filled states, over all its element's atoms, and its marks are the means around their 10% and 90% points. Its count includes its share of the bonds, so a formally empty shell has one too.", "In our tests against measurement (in arXiv:1505.05245 and arXiv:2007.11150), r²SCAN put the d states of Zn and Cd 1.6 to 3.2 eV too high.", "Energies are from the Fermi level, and states are counted down to −12 eV, or −17 for Sc 3d and Zn 3d. A shell may have gaps between its marks, so its centre is a mean and needn't be a level. Weight in a distant band can pull a mark far out, and the centre too.", "Densities of states are of both spins, and are converged to about 5%, except beside narrow peaks and in dips. Those at the Fermi level are averaged over about 0.1 eV, so beside a steep edge they take in its tail.", "The rest of the states lies in shells that aren't named, such as most elements' outer s, or in no orbital, as between the atoms. Most metals' empty p shells aren't projected on, so their neighbours' counts and shares take in part of that weight.", "The d shell of Sc is wide enough to take in part of the neighbours' states, so its weight in the filled states and at the Fermi level can be too high."], "structure": {"cell": {"a": 4.653, "c": 22.799}, "sites": [["Sc", "6c", 0, 0, 0.1226], ["Sc", "6c", 0, 0, 0.3729], ["Pd", "6c", 0, 0, 0.2473], ["Cu", "3a", 0, 0, 0], ["Zn", "3b", 0, 0, 0.5]], "relaxed_in": "r²SCAN", "starting_structure": "a calculated one from the Alexandria database"}, "values": {"filled_shells": {"Sc 3d": {"electrons_per_atom": 1.9, "centre_eV": -2.01, "lower_mark_eV": -4.4, "upper_mark_eV": -0.2}, "Pd 4d": {"electrons_per_atom": 9.3, "centre_eV": -3.66, "lower_mark_eV": -4.3, "upper_mark_eV": -2.7}, "Cu 3d": {"electrons_per_atom": 9.7, "centre_eV": -3.29, "lower_mark_eV": -3.9, "upper_mark_eV": -2.7}, "Zn 3d": {"electrons_per_atom": 9.9, "centre_eV": -7.32, "lower_mark_eV": -7.4, "upper_mark_eV": -7.3}}, "states_at_the_fermi_level_per_eV_per_atom": 0.61, "mean_states_per_eV_per_atom_in_ranges_from_the_fermi_level": {"−1.5 to 0 eV": 0.54, "−0.3 to 0 eV": 0.68, "0 to 0.3 eV": 0.55, "0 to 1.5 eV": 1.0}, "shares_at_the_fermi_level_percent": {"Sc 3d": 59, "Pd 4d": 7, "Cu 3d": 2, "the rest": 32}, "states_at_the_fermi_level_per_eV_per_atom_of_its_element": {"Sc 3d": 0.72, "Pd 4d": 0.17, "Cu 3d": 0.11, "Zn 3d": 0.013}}, "ground_state": {"method": "r²SCAN", "program": "our DFT code", "energy_above_hull_meV_per_atom": 11, "magnetic_order": "none"}, "notes_on_the_results": {"notes": ["Within 1.5 eV of the Fermi level the density of states, per eV and atom and averaged over about 0.1 eV, is highest (2.03) at +0.90 eV. It stays above half of that from +0.58 to +1.03 eV. Within 1.5 eV of the Fermi level it is lowest (0.26) at −1.45 eV."]}, "run_times": {"this_property": ["Our DFT code, r²SCAN single point with density of states (8 atoms, 9×9×9 k-mesh, 17×17×17 k-mesh for the density of states): 19 s on 16 vCPUs (AMD EPYC)."]}}